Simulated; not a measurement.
{"formula": "Tl4Pm3BiS8", "space_group": "R-3m", "property": "relaxed structure and formation energy", "method": {"name": "r²SCAN+rVV10", "program": "Our DFT code, and our DFT code for spin–orbit coupling"}, "notes": ["A learned potential took the relaxation's first steps, and DFT finished it. No distortion of lower symmetry was looked for, except any that an order of spins or orbitals brings, so the crystal may be unstable against one.", "The values with spin–orbit coupling rest on a further run, with no atom moved. All the others leave it out. In our tests on four compounds of Pb, formation energies lay 0.12 eV per atom below measured enthalpies on average without the coupling, and 0.03 below with it.", "The hull is built from a list of measured and predicted phases of these elements, in the same method. Most of those were relaxed by a learned potential and then loosely by DFT, which in a few left the potential's cell as it was.", "The density takes Pm's mass number as 145.", "A label such as Tl1 counts that element's sites, in the structure's order.", "Our list of phases has no other structure of this formula, so none was compared.", "Pm is calculated as trivalent, with its 4f electrons held in the core, so their moment and levels are left out. Its PAW file is pslibrary's, regenerated with an added f projector that was set by agreement with VASP.", "Promethium has no stable isotope, so this crystal is radioactive.", "Without spin–orbit coupling, the gap in r²SCAN+rVV10 of a compound of Pb, Bi or Po can be far wider than the real one, as it is in PbTe and Bi₂Te₃.", "With spin–orbit coupling a gap in r²SCAN+rVV10 is usually too narrow, so it needn't be nearer the real one than the gap without."], "caution": "Some of these results are doubtful; see the notes after them.", "structure": {"cell": {"a": 8.219, "c": 22.251}, "sites": [["Tl", "3a", 0, 0, 0], ["Tl", "9e", 0.5, 0, 0], ["Pm", "9d", 0.5, 0, 0.5], ["Bi", "3b", 0, 0, 0.5], ["S", "6c", 0, 0, 0.2353], ["S", "18h", 0.1662, 0.8338, 0.0975]], "relaxed_in": "r²SCAN+rVV10", "before_relaxation": {"source": "a calculated one from the Alexandria database", "space_group": "R-3m", "cell": {"a": 8.303, "c": 22.46}, "sites": [["Tl", "3a", 0, 0, 0], ["Tl", "9e", 0.5, 0, 0], ["Pm", "9d", 0.5, 0, 0.5], ["Bi", "3b", 0, 0, 0.5], ["S", "6c", 0, 0, 0.2343], ["S", "18h", 0.1658, 0.8342, 0.0984]]}}, "values": {"formation_energy_eV_per_atom": -1.396, "energy_above_hull_meV_per_atom": 0, "band_gap_eV": 1.32, "density_g_per_cm3": 6.57, "volume_Å3_per_atom": 27.12, "magnetic_order_without_4f_moments": "none", "formation_energy_with_spin_orbit_eV_per_atom": -1.337, "band_gap_with_spin_orbit_eV": 0.55, "dimensions_of_bonding": 3, "is_polar": false, "nearest_neighbours_Å": {"Pm–S": 2.82, "Bi–S": 2.83, "Tl–S": 3.21}, "neighbours": {"Tl1": "6 S at 3.21 Å [TlS₆ octahedron, angles 79 to 101°]", "Tl2": "6 S at 3.22 Å [TlS₆ octahedron, angles 79 to 101°]", "Pm": "6 S (2 at 2.82 and 4 at 2.83 Å) [PmS₆ octahedron, angles 87 to 93°]", "Bi": "6 S at 2.83 Å [BiS₆ octahedron, angles 87 to 93°]", "S1": "3 Pm at 2.82 Å and 3 Tl at 3.22 Å", "S2": "2 Pm at 2.83 Å, 1 Bi at 2.83 Å and 3 Tl (1 at 3.21 and 2 at 3.22 Å)"}, "lowest_mixture_of_other_formulas": [{"formula": "TlPmS2", "space_group": "R-3m", "share_of_atoms": 0.75, "formation_energy_eV_per_atom": -1.695, "structure_is_by_analogy": true}, {"formula": "TlBiS2", "space_group": "R-3m", "share_of_atoms": 0.25, "formation_energy_eV_per_atom": -0.502, "structure_is_from": "the Materials Project"}], "energy_above_that_mixture_meV_per_atom": 0}, "notes_on_the_results": {"notes": ["Through its 6 S, Tl1 shares edges with 6 Tl and 6 Pm, and corners with 6 Bi. Through its 6 S, Tl2 shares edges with 6 Tl, 4 Pm and 2 Bi, and corners with 6 Pm. Through its 6 S, Pm shares edges with 6 Tl, 4 Pm and 2 Bi, and corners with 6 Tl. Through its 6 S, Bi shares edges with 6 Tl and 6 Pm, and corners with 6 Tl.", "The formation energy is relative to hcp Tl, double hcp Pm, rhombohedral Bi and orthorhombic S₈.", "Formation energies here have false steps from one lanthanide to the next. The energy above the hull mostly cancels these steps. These calculations overstate the lanthanides' contraction. In our r²SCAN tests against measured cells, insulators' volumes were typically 2% too large with Pr or Nd and 1 to 2% too small with Dy to Tm, against 0.5% too large with Y, La or Lu.", "No moments survive from a start with parallel spins.", "Whether the band gap is direct is left open, since the calculated cell is nearly 4 copies of a smaller one, whose bands it folds together.", "The earlier builds can't add it with PAW files that hold 4f electrons in the core. The two runs' gaps are 0.55 eV with the coupling and 1.31 eV without it, and the gap that is given adds that change to the ground state's own."], "on_the_method": {"known_error": "On compounds with a large volume per atom in our tests, it missed measured formation enthalpies by 0.06 eV per atom and volumes by 1.7% on average. Its competing phases and elements may have used any of our builds. Put on one zero, their energies agreed within 0.13 meV per atom in nine of ten, but about one magnetic run in fifty ended in another state."}}, "run_times": {"relaxation_and_ground_state": ["The learned potential PET-OMat, first guess at the structure, which DFT may not use (16 atoms): 11 s on 4 vCPUs (AMD EPYC).", "Our DFT code, r²SCAN+rVV10 single point (16 atoms, 25 k-points, spin-polarised): 25 s on 4 vCPUs (Intel Xeon).", "Our DFT code, r²SCAN+rVV10 relaxation, 2 runs (16 atoms): 11 s (108 k-points, 2 steps) and 12 s (25 k-points, 5 steps) on 16 vCPUs (Intel Xeon).", "Our DFT code, r²SCAN+rVV10 single point with band energies (16 atoms, 25 k-points, bands at 36 k-points): 12 s on 16 vCPUs (Intel Xeon).", "Our DFT code, r²SCAN+rVV10 single point with band energies (16 atoms, 25 k-points, bands at 14 k-points): 20 s on 4 vCPUs (Intel Xeon).", "Our DFT code, r²SCAN+rVV10 single point with band energies (16 atoms, 16 k-points, bands at 9 k-points): 20 s on 4 vCPUs (Intel Xeon).", "Our DFT code, r²SCAN+rVV10+SOC single point with band energies (16 atoms, 16 k-points, bands at 9 k-points, with a search for the band edges over many further k-points): 4.1 min on 4 vCPUs (Intel Xeon).", "Together these used 31 vCPU-minutes."]}}